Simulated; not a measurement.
{"formula": "NbMn4In", "space_group": "F-43m", "property": "a calculation that gave no result", "of": {"calculation": "magnetocrystalline anisotropy", "settings": {"functional": "r2SCAN", "self-consistent": false}}, "method": {"name": "magnetocrystalline anisotropy, for the crystal as relaxed in r²SCAN", "program": "dft"}, "notes": ["The remaining notes are on the crystal's structure and ground state.", "r²SCAN can give a metal moments that are too large, or that the real one lacks, and can choose the wrong order."], "caution": "The crystal's structure or ground state is in some doubt; see the notes after the results.", "structure": {"cell": {"a": 7.077}, "sites": [["Nb", "4a", 0, 0, 0], ["Mn", "16e", 0.6244, 0.6244, 0.6244], ["In", "4c", 0.25, 0.25, 0.25]], "relaxed_in": "r²SCAN", "starting_structure": "a calculated one from the Alexandria database"}, "ground_state": {"method": "r²SCAN", "program": "dft", "energy_above_hull_meV_per_atom": 91, "magnetic_order": "antiferromagnetic"}, "notes_on_the_results": {"notes": ["The anisotropy is not settled, since the spins' response to spin–orbit coupling comes out unstable. An unstable response may be the method's fault, or the calculated collinear order may be no minimum.", "The remaining notes are on the crystal's structure and ground state.", "In its magnetic order, a distortion shifts atoms by up to 0.03 Å, which is averaged out in the structure that is given."]}, "run_times": {"this_calculation": ["r²SCAN single point with force-theorem magnetic anisotropy, stopped by an error, 3 runs (12 atoms, 216 k-points, spin-polarised): 44 to 67 s each on 16 vCPUs (AMD EPYC), summing to 2.6 min."]}}